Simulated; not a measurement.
{"formula": "MgHf2Zr2", "space_group": "C2/c", "property": "orbital make-up of the electronic states", "method": {"name": "r²SCAN, with Löwdin's projections of the states", "program": "our DFT code", "known_error": "In our tests on 61 crystals, our DFT code and VASP agreed within 0.05 eV on a centre and 1 point on a share nine times in ten, but another choice of orbitals often changes a share by 10 to 60% of itself, and typically moves a centre by 0.1 eV, or by 0.3 for an early metal's d and 0.7 for a metal's p."}, "notes": ["Our DFT code projects the states on free atoms' orbitals, made orthogonal by Löwdin's method, and our own script averages over energy, so counts and shares are approximate.", "A shell's centre is the mean energy of the middle 80% of its filled states, over all its element's atoms, and its marks are the means around their 10% and 90% points. Its count includes its share of the bonds, so a formally empty shell has one too.", "Energies are from the Fermi level, and states are counted down to −17 eV. A shell may have gaps between its marks, so its centre is a mean and needn't be a level. Weight in a distant band can pull a mark far out, and the centre too.", "Densities of states are of both spins, and are converged to about 5%, except beside narrow peaks and in dips. Those at the Fermi level are averaged over about 0.1 eV, so beside a steep edge they take in its tail.", "The rest of the states lies in shells that aren't named, such as most elements' outer s, or in no orbital, as between the atoms. Most metals' empty p shells aren't projected on, so their neighbours' counts and shares take in part of that weight.", "These states are calculated without spin–orbit coupling, which would split Hf 5d."], "values": {"filled_shells": {"Hf 5d": {"electrons_per_atom": 3.2, "centre_eV": -1.36, "lower_mark_eV": -3.0, "upper_mark_eV": -0.2}, "Zr 4d": {"electrons_per_atom": 3.2, "centre_eV": -1.4, "lower_mark_eV": -2.9, "upper_mark_eV": -0.3}}, "states_at_the_fermi_level_per_eV_per_atom": 0.97, "mean_states_per_eV_per_atom_in_ranges_from_the_fermi_level": {"−1.5 to 0 eV": 1.12, "−0.3 to 0 eV": 1.18, "0 to 0.3 eV": 0.78, "0 to 1.5 eV": 0.99}, "shares_at_the_fermi_level_percent": {"Hf 5d": 42, "Zr 4d": 41, "the rest": 17}, "states_at_the_fermi_level_per_eV_per_atom_of_its_element": {"Hf 5d": 1.02, "Zr 4d": 0.98}}, "structure": {"cell": {"a": 14.106, "b": 5.601, "c": 5.901, "beta": 104.95}, "sites": [["Mg", "4e", 0, 0.0828, 0.25], ["Hf", "8f", 0.1, 0.4195, 0.9526], ["Zr", "8f", 0.1974, 0.0959, 0.6598]], "relaxed_in": "r²SCAN", "starting_structure": "a calculated one from the Alexandria database"}, "ground_state": {"method": "r²SCAN", "program": "our DFT code", "energy_above_hull_meV_per_atom": 83, "magnetic_order": "none"}, "notes_on_the_results": {"notes": ["Within 1.5 eV of the Fermi level the density of states, per eV and atom and averaged over about 0.1 eV, is highest (1.29) at the upper end of that range. Within 1.5 eV of the Fermi level it is lowest (0.69) at +0.30 eV."]}, "run_times": {"this_property": ["Our DFT code, r²SCAN single point with density of states (10 atoms, 294 k-points, 2,028-point k-mesh for the density of states): 1.8 min on 16 vCPUs (Intel Xeon)."]}}